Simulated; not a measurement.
{"series": "Capture at the levels of O_C–P_Si in 4H-SiC", "what_changes": "the charge", "about": "These values are gathered from the members' own records, and the series may have further members that aren't given here. A pair of members is compared in the methods that have both. The methods disagree on it if two put it in opposite orders, each by more than any stated margin, and it's otherwise too close to tell if one is within that margin. Signs are counted likewise. A percentage is null where the mean size is within the margin. Agreement between methods doesn't show that they're right.", "quantities": [{"quantity": "the level above the valence band, in eV", "methods_and_checks": ["DFT, in supercells of 120 to 224 sites, with the screened hybrid HSE06, r²SCAN with 1/ε∞ of exact exchange (DD-r²SCAN), the middle-range hybrid HISS and plain r²SCAN. Each has its own band edges and its own curves, along the line between the two charges' minima. A small v is a vacancy. HSE06's levels passed their lab check, missing 55 measured ones, mostly in Si, Ge and GaN, by 0.13 eV on average (10% of the gap), while HISS's and r²SCAN's failed it. HSE06's differences within a host missed by 0.14 eV, nearly their own mean size, its only three in oxides were about 0.4 eV too shallow, and no gate oxide or silicon nitride was checked."], "members": [{"member": "(+3/+2)", "note": "It lies on the hexagonal site of C and the quasi-cubic site of Si. Its own record has further notes. It's outside the gap in r²SCAN.", "HSE06": 0.26, "DD-r²SCAN": 0.32, "HISS": 0.42, "r²SCAN": -0.09}, {"member": "(+2/+1)", "note": "It lies on the hexagonal site of C and the quasi-cubic site of Si. Its own record has further notes.", "HSE06": 0.94, "DD-r²SCAN": 1.13, "HISS": 1.25, "r²SCAN": 0.63}], "agreement": {"margin": 0.03, "all methods": {"on_each_member's_sign": {"agree": 1, "disagree": 1}, "on_each_pair's_order": {"agree": 1, "disagree": 0}}, "DD-r²SCAN against HSE06": {"on_each_member's_sign": {"agree": 2, "disagree": 0}, "on_each_pair's_order": {"agree": 1, "disagree": 0}, "mean_difference": 0.125, "mean_absolute_difference_as_percent_of_the_mean_size": 20.8, "mean_absolute_difference_in_changes_between_members_as_percent_of_their_mean_size": 19.1}, "HISS against HSE06": {"on_each_member's_sign": {"agree": 2, "disagree": 0}, "on_each_pair's_order": {"agree": 1, "disagree": 0}, "mean_difference": 0.235, "mean_absolute_difference_as_percent_of_the_mean_size": 39.2, "mean_absolute_difference_in_changes_between_members_as_percent_of_their_mean_size": 22.1}, "r²SCAN against HSE06": {"on_each_member's_sign": {"agree": 1, "disagree": 1}, "on_each_pair's_order": {"agree": 1, "disagree": 0}, "mean_difference": -0.33, "mean_absolute_difference_as_percent_of_the_mean_size": 55.0, "mean_absolute_difference_in_changes_between_members_as_percent_of_their_mean_size": 5.9}}}, {"quantity": "the mean of the two charges' relaxation energies, in eV", "methods_and_checks": ["DFT, in supercells of 120 to 224 sites, with the screened hybrid HSE06, r²SCAN with 1/ε∞ of exact exchange (DD-r²SCAN), the middle-range hybrid HISS and plain r²SCAN. Each has its own band edges and its own curves, along the line between the two charges' minima. A small v is a vacancy. These missed their lab check: 20 in HSE06, mostly in GaN, were too large by 0.17 eV on average (53% of their mean), as an offset and not a factor, though changes within a host were good to 28%."], "members": [{"member": "(+3/+2)", "note": "It lies on the hexagonal site of C and the quasi-cubic site of Si. Its own record has further notes.", "HSE06": 0.6, "DD-r²SCAN": 0.6, "HISS": 0.68, "r²SCAN": 0.52}, {"member": "(+2/+1)", "note": "It lies on the hexagonal site of C and the quasi-cubic site of Si. Its own record has further notes.", "HSE06": 0.64, "DD-r²SCAN": 0.65, "HISS": 0.69, "r²SCAN": 0.6}], "agreement": {"margin": 0.03, "all methods": {"on_each_member's_sign": {"agree": 2, "disagree": 0}, "on_each_pair's_order": {"agree": 0, "disagree": 0, "too_close_to_tell": 1}}, "DD-r²SCAN against HSE06": {"on_each_member's_sign": {"agree": 2, "disagree": 0}, "on_each_pair's_order": {"agree": 1, "disagree": 0}, "mean_difference": 0.005, "mean_absolute_difference_as_percent_of_the_mean_size": 0.8, "mean_absolute_difference_in_changes_between_members_as_percent_of_their_mean_size": 25.0}, "HISS against HSE06": {"on_each_member's_sign": {"agree": 2, "disagree": 0}, "on_each_pair's_order": {"agree": 0, "disagree": 0, "too_close_to_tell": 1}, "mean_difference": 0.065, "mean_absolute_difference_as_percent_of_the_mean_size": 10.5, "mean_absolute_difference_in_changes_between_members_as_percent_of_their_mean_size": 75.0}, "r²SCAN against HSE06": {"on_each_member's_sign": {"agree": 2, "disagree": 0}, "on_each_pair's_order": {"agree": 1, "disagree": 0}, "mean_difference": -0.06, "mean_absolute_difference_as_percent_of_the_mean_size": 9.7, "mean_absolute_difference_in_changes_between_members_as_percent_of_their_mean_size": 100.0}}}, {"quantity": "the classical barrier to capturing a hole, in eV, where the level is in the gap and the curves give one under 2.5", "methods_and_checks": ["DFT, in supercells of 120 to 224 sites, with the screened hybrid HSE06, r²SCAN with 1/ε∞ of exact exchange (DD-r²SCAN), the middle-range hybrid HISS and plain r²SCAN. Each has its own band edges and its own curves, along the line between the two charges' minima. A small v is a vacancy. These missed their lab check: half of 16 in HSE06 were 0.12 to 2.3 eV where the measured activation energy is under 0.09, so a high one doesn't show that the real capture is slow."], "members": [{"member": "(+3/+2)", "note": "It lies on the hexagonal site of C and the quasi-cubic site of Si. Its own record has further notes.", "HSE06": 0.05, "DD-r²SCAN": 0.04, "HISS": 0.03}, {"member": "(+2/+1)", "note": "It lies on the hexagonal site of C and the quasi-cubic site of Si. Its own record has further notes.", "HSE06": 0.02, "DD-r²SCAN": 0.07, "HISS": 0.08, "r²SCAN": 0.0}], "agreement": {"margin": 0.03, "all methods": {"on_each_member's_sign": {"agree": 0, "disagree": 0, "too_close_to_tell": 2}, "on_each_pair's_order": {"agree": 0, "disagree": 0, "too_close_to_tell": 1}}, "DD-r²SCAN against HSE06": {"on_each_member's_sign": {"agree": 1, "disagree": 0, "too_close_to_tell": 1}, "on_each_pair's_order": {"agree": 0, "disagree": 0, "too_close_to_tell": 1}, "mean_difference": 0.02, "mean_absolute_difference_as_percent_of_the_mean_size": 85.7, "mean_absolute_difference_in_changes_between_members_as_percent_of_their_mean_size": 200.0}, "HISS against HSE06": {"on_each_member's_sign": {"agree": 0, "disagree": 0, "too_close_to_tell": 2}, "on_each_pair's_order": {"agree": 0, "disagree": 0, "too_close_to_tell": 1}, "mean_difference": 0.02, "mean_absolute_difference_as_percent_of_the_mean_size": 114.3, "mean_absolute_difference_in_changes_between_members_as_percent_of_their_mean_size": 266.7}}}]}